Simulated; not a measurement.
{"formula": "Tl2MgCl3F", "space_group": "Immm", "property": "electric field gradients and quadrupole couplings", "method": {"name": "r²SCAN+rVV10", "program": "dft", "known_error": "In our tests on 74 crystals, 83 quadrupole couplings of various elements lay typically 10% from the measured ones, and within 25% four times in five, though small ones can be far off."}, "notes": ["The gradients are for atoms at rest. Vzz is the tensor's principal value of largest size. A coupling is the size of eQVzz/h, for the isotope's tabulated quadrupole moment Q (Stone, IAEA, INDC(NDS)-0833, 2021). A site's number counts its element's sites in the structure's order.", "Spin–orbit coupling is left out, which can move the gradients at and beside Tl. In our tests it moved some heavy elements' by next to nothing, and Bi's in Bi₂Se₃ by over half.", "We haven't compared a gradient at Tl with measurement, so the known error doesn't cover it.", "The remaining notes are on the crystal's structure and ground state.", "Without spin–orbit coupling, the gap in r²SCAN+rVV10 of a halide of Tl or Pb is typically about 10% too narrow.", "With spin–orbit coupling a gap in r²SCAN+rVV10 is usually too narrow, so it needn't be nearer the real one than the gap without."], "caution": "Some of these results are doubtful; see the notes after them.", "structure": {"cell": {"a": 3.876, "b": 5.126, "c": 16.587}, "sites": [["Tl", "4i", 0, 0, 0.3484], ["Mg", "2a", 0, 0, 0], ["Cl", "2d", 0.5, 0, 0.5], ["Cl", "4i", 0, 0, 0.1532], ["F", "2b", 0, 0.5, 0.5]], "relaxed_in": "r²SCAN+rVV10", "starting_structure": "a calculated one from the Alexandria database"}, "values": {"sites": {"Tl": {"Vzz_1e21_V_per_m2": -3.53, "asymmetry": 0.05}, "Mg": {"Vzz_1e21_V_per_m2": -3.05, "asymmetry": 0.27, "isotope": "25Mg", "quadrupole_coupling_size_MHz": 14.7, "highest_NQR_line_MHz": 4.34}, "Cl1": {"Vzz_1e21_V_per_m2": 3.89, "asymmetry": 0.95, "Vzz_axis": "along b (towards a neighbouring Mg)", "isotope": "35Cl", "quadrupole_coupling_size_MHz": 7.68, "highest_NQR_line_MHz": 4.37}, "Cl2": {"Vzz_1e21_V_per_m2": -3.43, "asymmetry": 0.48, "Vzz_axis": "along a", "isotope": "35Cl", "quadrupole_coupling_size_MHz": 6.77, "highest_NQR_line_MHz": 3.51}, "F": {"Vzz_1e21_V_per_m2": 6.34, "asymmetry": 0.12}}}, "ground_state": {"method": "r²SCAN+rVV10", "program": "dft", "energy_above_hull_meV_per_atom": 43, "magnetic_order": "none"}, "notes_on_the_results": {"notes": ["By Löwdin's projections, Cl1's p orbital along the axis of Vzz holds 1.88 electrons, and the two across it 1.85 each on average; Cl2's p orbital along the axis of Vzz holds 1.87 electrons, and the two across it 1.83 each on average. These counts move charge from anions to cations, so they compare only between sites with like neighbours, and to about 0.03 electron. In our tests an imbalance of under 0.2 electron followed the gradient poorly.", "Where the asymmetry is near 1, Vzz's sign and axis say little."]}, "run_times": {"this_property": ["r²SCAN+rVV10 single point with electric field gradients (7 atoms, 240 k-points): 22 s on 4 vCPUs (Intel Xeon).", "r²SCAN+rVV10 single point (7 atoms, 240 k-points): 18 s on 4 vCPUs (Intel Xeon).", "Together these used 2.7 vCPU-minutes."]}}